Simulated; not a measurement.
{"formula": "Ti4In5Al2", "space_group": "P2/m", "property": "relaxed structure and formation energy", "method": {"name": "r²SCAN", "program": "dft", "known_error": "On alloys and other crystals with few anions or none in our tests, it missed measured formation enthalpies by 0.05 eV per atom and volumes by 1.5% on average. Its competing phases and elements may have used any of our builds. Put on one zero, their energies agreed within 0.13 meV per atom in nine of ten, but about one magnetic run in fifty ended in another state."}, "notes": ["A learned potential took the relaxation's first steps, and DFT finished it. No distortion of lower symmetry was looked for, except any that an order of spins or orbitals brings, so the crystal may be unstable against one.", "The hull is built from a list of measured and predicted phases of these elements, in the same method. Most of those were relaxed by a learned potential and then loosely by DFT, which in a few left the potential's cell as it was.", "In our tests the cohesive energies of 22 transition metals missed by 0.4 eV per atom on average, and a compound carries its elements' errors in proportion.", "The states at the Fermi level are averaged over about 0.1 eV.", "A label such as Ti1 counts that element's sites, in the structure's order.", "The formation energy is relative to ω-Ti (lower in r²SCAN than its usual form), tetragonal In and fcc Al.", "Our list of phases has no other structure of this formula, so none was compared."], "caution": "Some of these results are doubtful; see the notes after them.", "structure": {"cell": {"a": 7.467, "b": 3.056, "c": 9.252, "beta": 94.93}, "sites": [["Ti", "2m", 0.2618, 0, 0.5672], ["Ti", "2m", 0.3101, 0, 0.1334], ["In", "1b", 0, 0.5, 0], ["In", "2n", 0.0483, 0.5, 0.3267], ["In", "2n", 0.343, 0.5, 0.8558], ["Al", "2n", 0.427, 0.5, 0.3682]], "relaxed_in": "r²SCAN", "before_relaxation": {"source": "a calculated one from the Alexandria database", "space_group": "P2/m", "cell": {"a": 7.502, "b": 3.054, "c": 9.312, "beta": 94.95}, "sites": [["Ti", "2m", 0.2582, 0, 0.5648], ["Ti", "2m", 0.3113, 0, 0.1329], ["In", "1b", 0, 0.5, 0], ["In", "2n", 0.0488, 0.5, 0.3251], ["In", "2n", 0.3414, 0.5, 0.8544], ["Al", "2n", 0.4289, 0.5, 0.3684]]}}, "values": {"formation_energy_eV_per_atom": -0.265, "energy_above_hull_meV_per_atom": 56, "cohesive_energy_eV_per_atom": 3.71, "band_gap_eV": 0.0, "states_at_fermi_level_per_eV_per_atom": 0.43, "unenhanced_sommerfeld_coefficient_mJ_per_K2_per_mol_of_atoms": 1.02, "density_g_per_cm3": 6.47, "volume_Å3_per_atom": 19.12, "magnetic_order": "antiferromagnetic", "kind_of_order_is_decided_in_this_method": true, "net_moment_μB_per_formula_unit": 0.0, "dimensions_of_bonding": 3, "is_polar": false, "nearest_neighbours_Å": {"Al–Al": 2.58, "Ti–Al": 2.74, "In–Al": 2.8, "Ti–In": 2.95}, "neighbours": {"Ti1": "4 Al (2 at 2.76 and 2 at 2.80 Å), 6 In (2 at 3.01, 2 at 3.04 and 2 at 3.09 Å) and 2 Ti at 3.06 Å", "Ti2": "2 Al at 2.74 Å, 8 In at 2.95 to 3.15 Å and 2 Ti at 3.06 Å", "In1": "4 Ti at 2.95 Å and 6 In (2 at 2.99, 2 at 3.01 and 2 at 3.06 Å)", "In2": "1 Al at 2.82 Å, 6 Ti (2 at 3.01, 2 at 3.04 and 2 at 3.15 Å) and 5 In at 3.01 to 3.35 Å", "In3": "1 Al at 2.80 Å, 5 In at 2.99 to 3.40 Å and 6 Ti (2 at 3.00, 2 at 3.02 and 2 at 3.09 Å)", "Al": "3 Al (1 at 2.58 and 2 at 3.06 Å), 6 Ti (2 at 2.74, 2 at 2.76 and 2 at 2.80 Å) and 2 In at 2.80 and 2.82 Å"}, "lowest_mixture_of_other_formulas": [{"formula": "Ti2In5", "space_group": "P4/mbm", "share_of_atoms": 0.636, "formation_energy_eV_per_atom": -0.251, "structure_is_from": "the Materials Project"}, {"formula": "TiAl", "space_group": "P4/mmm", "share_of_atoms": 0.364, "formation_energy_eV_per_atom": -0.444, "structure_is_from": "the Materials Project"}], "energy_above_that_mixture_meV_per_atom": 56}, "notes_on_the_results": {"notes": ["Only some starts reach its moments, and DFT often gives such a metal moments that the real one lacks, so this one's may not be real."]}, "run_times": {"relaxation_and_ground_state": ["The learned potential PET-MAD, first guess at the structure, which DFT may not use (11 atoms): 9 s on 4 vCPUs (AMD EPYC).", "r²SCAN single point, 7 runs (11 atoms): from 12 s (160 k-points, light settings) to 25 s (48 k-points, spin-polarised) on 4 vCPUs (AMD EPYC), summing to 1.8 min.", "r²SCAN single point, 35 runs: from 8 s (11 atoms, 144 k-points, spin-polarised, light settings) to 32 s (22 atoms, 200 k-points, spin-polarised) on 16 vCPUs (AMD EPYC), summing to 8.6 min.", "r²SCAN relaxation, 4 runs: from 11 s (11 atoms, 180 k-points, 5 steps) to 55 s (11 atoms, 180 k-points, spin-polarised, 7 steps) on 16 vCPUs (AMD EPYC), summing to 2.4 min.", "r²SCAN single point with band energies (22 atoms, 200 k-points, bands at 169 k-points, spin-polarised): 69 s on 16 vCPUs (AMD EPYC).", "Together these used 3.4 vCPU-hours."]}}